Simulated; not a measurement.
{"formula": "Na2Zn3(SeO3)4", "space_group": "C2/c", "property": "the band gap as a Kohn–Sham gap plus an explicit derivative discontinuity", "method": {"name": "the GLLB-SC potential, starting from the crystal as relaxed in r²SCAN", "program": "GPAW 26.7.0", "run_in": "GLLB-SC", "in_general": "Kuisma and colleagues' potential (2010) models exact exchange, and jumps when an electron is added. It runs self-consistently on the ground state's structure, in any antiferromagnetic order, without spin–orbit coupling. Against measured gaps (Tran and Blaha's list, 2017), at measured cells, ours err by 0.35 eV without bias for 29 common s–p semiconductors. They average 0.8 eV too high for 19 wide-gap insulators, and 0.9 too low for four copper(I) compounds. GPAW gives the levels and the discontinuity, and our own scripts find the band edges. Any check in JDFTx uses pseudopotentials from an atomic solver of our own, since it can't read GPAW's files."}, "values": {"band_gap_in_GLLB-SC_in_eV": 6.0, "excess_of_the_least_direct_gap_over_the_band_gap_in_GLLB-SC_in_eV": 0.05}, "structure": {"cell": {"a": 12.209, "b": 6.704, "c": 14.573, "beta": 90.2}, "sites": [["Na", "8f", 0.1266, 0.1345, 0.465], ["Zn", "4e", 0, 0.2315, 0.25], ["Zn", "8f", 0.0075, 0.3122, 0.868], ["Se", "8f", 0.1403, 0.33, 0.0682], ["Se", "8f", 0.1813, 0.1014, 0.7313], ["O", "8f", 0.0301, 0.4009, 0.14], ["O", "8f", 0.0679, 0.2107, 0.9845], ["O", "8f", 0.0982, 0.0879, 0.6368], ["O", "8f", 0.1274, 0.3088, 0.7808], ["O", "8f", 0.1283, 0.0892, 0.2964], ["O", "8f", 0.1752, 0.4515, 0.524]], "relaxed_in": "r²SCAN", "starting_structure": "a measured one from the Crystallography Open Database"}, "notes_on_the_results": {"notes": ["Band gap in GLLB-SC, by GPAW, on the structure that r²SCAN gave: 6.00 eV, indirect, from the zone-boundary point k = (1, 0, 0) to a point near k = (0, 0.23, 0). The least direct gap is 6.04 eV, at a point near k = (0.87, 0, −0.29). Here k is in the reciprocal axes of the conventional cell.", "The Kohn–Sham levels lie 4.38 eV apart, and the derivative discontinuity raises the empty ones by 1.62 eV.", "Band gap in r²SCAN itself, by our DFT code in the ground state: 4.09 eV, indirect, from the zone-boundary point k = (1, 0, 0) to a point near k = (0, 0.22, 0)."]}, "run_times": {"this_calculation": ["GPAW, GLLB-SC ground state and band-edge search (42 atoms, 16 k-points): 63 min on 16 vCPUs (AMD EPYC)."]}}